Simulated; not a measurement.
{"defect": "La in place of Si", "place": "9.5 Å from the electrode's outer plane at interface 1, in the amorphous SiO₂", "stack": "amorphous SiO₂ between W(110) electrodes with 1.8 more O per nm²", "series": ["La in place of the oxide's cation, in a stack of amorphous SiO₂ between W(110) electrodes with 1.8 more O per nm², by its depth", "Impurities in place of the oxide's cation in the middle of the oxide, in a stack of amorphous SiO₂ between W(110) electrodes with 1.8 more O per nm², by the element", "La in place of the oxide's cation in the middle of the oxide, for amorphous SiO₂ between electrodes, by the electrode"], "model": "The clean cell has 210 atoms and an area of 114 Å², with sides of 10.4 and 11.0 Å. It repeats the electrode and the oxide with no vacuum, so it's a shorted capacitor with two interfaces, whose outer planes of metal are 19.6 Å apart. The electrode is 5 atomic planes of bcc W(110). It has r²SCAN's lattice. The oxide has 2 O atoms beyond its formula for each interface. The learned potential PET-MAD melted the oxide and cooled it over 19 ps to its bulk's density, with springs that kept the electrode whole, the silica fully bonded and the layers from mixing. r²SCAN took the lowest of 2 such stacks, tried 28 local disturbances on it (none of the last round lowered it by over 0.06 eV), and relaxed its atoms and period. It is one model, and a real interface has many structures. A barrier comes from a straight line through the oxide's inner potentials, extended towards the metal, though in a glass they can bend. ", "method": "Plane-wave PAW DFT, with waves that fade out about a cutoff of 510 eV and end at 561, a shifted 2×2×1 k-mesh and 0.2 eV of Gaussian smearing, extrapolated to none. The meta-GGA r²SCAN and the screened hybrid HSE06 each relaxed all the atoms, and the meta-GGA LAK is a single point on r²SCAN's structures. Each functional's last run had a search for lower electronic states, and a free spin unless a note says otherwise. A hybrid gives the oxide the widest gap of these, and is the least suited to the metal. The learned potential PET-MAD relaxed 11 starts at this site. r²SCAN relaxed 2 of the resulting forms, and then the lowest with its ions moved as for a higher and a lower charge. HSE06 began from r²SCAN's lowest, from any near rival of another charge, and with those moves if a level lay near the Fermi level. Before r²SCAN's lowest form was chosen, another learned potential relaxed 64 distortions of the best so far, and r²SCAN relaxed 1 of the new forms that it gave. The lattice is the clean stack's. Every formation energy includes r²SCAN's step to a 4×4×1 mesh, which is +0.03 eV. The oxide's band edges are its bulk's in the same functional, lined up by the potential at its inner atoms. A glass's lie in the tails of its bands. The cell is neutral, so any charge on the defect comes from the electrodes, whose Fermi level sets it. Every value is for this cell's 8.8 × 10¹³ defects per cm², with no correction to a lone defect. Inside the oxide that density favours smaller charges, lowers a positive defect's levels and raises a negative one's. No value has vibrations or temperature.", "known_errors": "Against 10 measured barriers for electrons, in stacks with stoichiometric interfaces, HSE06 was 1.34 eV off on average (42% of their size), mostly too low. That failed our check, as it did no better between like cases than predicting no change. Against 8 measured barriers for electrons, in stacks with oxidised interfaces, HSE06 was 0.80 eV off on average (25% of their size), mostly too low. That failed our check, as it did no better between like cases than predicting no change. A defect's shift of the barrier had the measured sign in 9 of 9 cases in HSE06, as a median over sites, though 7 of those medians were under 0.1 eV. No formation energy or size of a shift was checked. Where this model's barriers differ from a real gate's, a defect inside the oxide can take another charge there, and its energy differs by about its charge times that. In r²SCAN, doubling the cell's area (at one k-point) lowered the formation energies of charged defects inside the oxide by 0.07 to 0.21 eV in HfO₂ (four cases, averaging 3.5% of their mean size) and by 0.4 to 0.5 eV in SiO₂ (three, 23%). It moved two in amorphous Al₂O₃ by −0.1 and +0.7 eV, the second of which had rebuilt the small cell's glass, and two at an interface by up to 0.06 eV. A harder search, from other random starts, agreed within 0.02 eV in 22 of 23 sampled cases, and lowered one O vacancy in a glass by 1.4 eV (23%). Both used only PET-MAD. Further starts from another learned potential lowered 5 of 50 cases by over 0.1 eV, by a median of 0.4 eV (19%) and up to 4.8, and the method says whether this case had those. No search annealed, so a lower form can still be missed, above all in a glass.", "notes": ["By a continuum model that is good to about a factor of two, with a charge of −1 its periodic copies raise the formation energy by roughly 0.3 eV, against a lone defect's between the same electrodes.", "In LAK the program warned that some Bader basins are unstable, as they can be in a metal, so those atoms' charges are less sure."], "conventions": "A formation energy exchanges atoms with double hcp La and Si. A solid element has its r²SCAN structure and no spin, and a hybrid's energy for a metal is a doubtful zero. Edges and peaks count from the Fermi level, and the near atoms' places from the defect, with z rising through the oxide from interface 1 to 2. The barrier runs from the Fermi level to the oxide's conduction edge, and HSE06's is for its own relaxed stack. The bands' shift fades towards a far electrode because the two are shorted. A peak is one in the density of Kohn–Sham states on the oxide's atoms near the defect, between −5 and +2.8 eV, and isn't a charge transition level. An orbital of both spins that lay wholly on those atoms would count as two states. The defect's charge state counts from the clean site, and is inferred from the count of electrons, the spin and the electrode's gain of Bader electrons, where those agree. Other charge states are given if they were found within 0.7 eV in r²SCAN, or 0.35 in HSE06. The electrode's gain is a tenth to four fifths of the charge, since the oxide's polarisation offsets part of it, and its outer layer can take part.", "the_site_in_the_clean_stack_in_r²SCAN": [{"atom": "Si115", "bonds_angstrom": ["O 1.59", "O 1.62", "O 1.62", "O 1.63"], "bader_charge": 3.36}], "formation_energy_eV": {"HSE06": 0.54, "LAK": 0.01, "r²SCAN": 0.3}, "inferred_charge_state": {"HSE06": "−1", "LAK": "−1", "r²SCAN": "−1"}, "electron_barrier_of_the_clean_interface_eV": {"HSE06": 2.77, "LAK": 2.27, "r²SCAN": 2.51}, "agreement_of_the_functionals": {"formation_energy": "within 0.05 eV of zero in some, with a spread of 0.53 eV, or 187% of its mean size"}, "relaxed_structure": {"HSE06": {"bonds_angstrom": {"La211": {"O136": 2.21, "O84": 2.25, "O158": 2.25, "O85": 2.32, "O147": 2.7}}, "largest_move_of_a_host_atom_angstrom": {"within 5 Å": 1.19, "beyond": 0.72}, "near_atoms_angstrom": {"La211": [0.0, 0.0, 0.0], "O136": [-1.41, -1.6, 0.56], "O84": [0.32, 1.26, 1.84], "O158": [-1.86, 1.2, -0.45], "O85": [0.77, -0.47, -2.14], "O147": [1.42, 1.88, -1.32], "Si121": [1.57, 0.8, -2.57], "Si150": [-2.32, -2.43, -0.42], "Si172": [-2.99, 1.48, 0.62], "Si178": [-0.78, 2.11, 2.59], "O175": [-2.18, -2.05, -2.01], "O186": [-2.3, 1.96, 2.03], "Si103": [1.34, 3.47, -1.09], "O170": [1.05, 3.76, 0.45], "O82": [-3.94, 0.2, 0.98], "O144": [3.14, 0.56, -2.74], "O174": [1.06, 1.57, -3.9]}}, "r²SCAN": {"bonds_angstrom": {"La211": {"O136": 2.22, "O84": 2.26, "O158": 2.27, "O85": 2.33, "O147": 2.69}}, "largest_move_of_a_host_atom_angstrom": {"within 5 Å": 1.21, "beyond": 0.75}}}, "other_minima_without_the_electronic_search": {"r²SCAN": [{"eV_higher": 0.95, "bonded_to": "three O"}]}, "electrons": {"HSE06": {"oxide_edges_nearest_the_defect_in_the_clean_stack_eV": {"valence": -4.67, "conduction": 2.81}, "those_edges_as_the_layer_of_defects_shifts_them_eV": {"valence": -3.55, "conduction": 3.93}, "peaks_that_it_adds_in_that_gap": [{"eV": -3.27, "state": "filled", "states_on_the_near_atoms": 6.3, "mostly_on": ["O85", "O136", "O84", "O158"]}, {"eV": -2.63, "state": "filled", "states_on_the_near_atoms": 7.2, "mostly_on": ["O84", "O158", "O85", "O136"]}], "bader_electrons_gained_by_the_electrode": -0.43, "bader_charges": {"La211": 2.24, "O136": -1.56, "O84": -1.58, "O158": -1.56, "O85": -1.57, "O147": -1.68}, "their_changes_from_the_clean_stack": {"O136": 0.11, "O84": 0.09, "O158": 0.11, "O85": 0.1, "O147": 0.01}, "spin_on_the_near_atoms_muB": 0.0, "shift_of_the_oxide's_bands_eV_by_distance_from_that_interface": {"4 Å": 0.25, "7 Å": 0.81, "10 Å": 1.17, "13 Å": 0.71, "16 Å": 0.39}}, "LAK": {"oxide_edges_nearest_the_defect_in_the_clean_stack_eV": {"valence": -3.92, "conduction": 2.3}, "those_edges_as_the_layer_of_defects_shifts_them_eV": {"valence": -2.87, "conduction": 3.35}, "peaks_that_it_adds_in_that_gap": [{"eV": -2.56, "state": "filled", "states_on_the_near_atoms": 7.0, "mostly_on": ["O85", "O136", "O84", "O158"]}, {"eV": -1.96, "state": "filled", "states_on_the_near_atoms": 7.3, "mostly_on": ["O84", "O158", "O85", "O136"]}], "bader_electrons_gained_by_the_electrode": -0.4, "bader_charges": {"La211": 2.22, "O136": -1.57, "O84": -1.58, "O158": -1.57, "O85": -1.59, "O147": -1.7}, "their_changes_from_the_clean_stack": {"O136": 0.12, "O84": 0.11, "O158": 0.13, "O85": 0.11, "O147": 0.01}, "spin_on_the_near_atoms_muB": 0.0, "shift_of_the_oxide's_bands_eV_by_distance_from_that_interface": {"4 Å": 0.24, "7 Å": 0.78, "10 Å": 1.13, "13 Å": 0.69, "16 Å": 0.37}}, "r²SCAN": {"oxide_edges_nearest_the_defect_in_the_clean_stack_eV": {"valence": -3.82, "conduction": 2.54}, "those_edges_as_the_layer_of_defects_shifts_them_eV": {"valence": -2.78, "conduction": 3.58}, "peaks_that_it_adds_in_that_gap": [{"eV": -2.47, "state": "filled", "states_on_the_near_atoms": 7.0, "mostly_on": ["O85", "O136", "O84"]}, {"eV": -1.87, "state": "filled", "states_on_the_near_atoms": 7.3, "mostly_on": ["O84", "O158", "O85", "O136"]}], "bader_electrons_gained_by_the_electrode": -0.39, "bader_charges": {"La211": 2.2, "O136": -1.56, "O84": -1.57, "O158": -1.56, "O85": -1.57, "O147": -1.69}, "their_changes_from_the_clean_stack": {"O136": 0.12, "O84": 0.11, "O158": 0.13, "O85": 0.11, "O147": 0.01}, "spin_on_the_near_atoms_muB": 0.0, "shift_of_the_oxide's_bands_eV_by_distance_from_that_interface": {"4 Å": 0.24, "7 Å": 0.79, "10 Å": 1.14, "13 Å": 0.69, "16 Å": 0.38}}}, "run_times": ["search of the defect's forms with the learned potential PET-MAD (210 atoms): 226 s on 16 vCPUs (AMD EPYC).", "relaxation with r²SCAN (210 atoms): 64 s on 16 vCPUs (AMD EPYC).", "single point with r²SCAN, 3 runs (210 atoms): 213 to 1,069 s each on 32 vCPUs (AMD EPYC, AMD EPYC 9755).", "relaxation with r²SCAN, 5 runs (210 atoms): 534 to 870 s each on 32 vCPUs (AMD EPYC 9755, Intel Xeon).", "relaxations with a learned potential, and not DFT (210 atoms): 7 s on one shared H100.", "single point with r²SCAN (210 atoms): 15 s on one H100.", "relaxation with r²SCAN (210 atoms): 25 s on one H100.", "single point with HSE06, 2 runs (210 atoms): 118 to 126 s each on one H200.", "relaxation with HSE06 (210 atoms): 37 s on one H200.", "relaxation with HSE06, 2 runs (210 atoms): 54 to 73 s each on one H100.", "single point with HSE06 (210 atoms): 167 s on one H100.", "single point with LAK (210 atoms): 445 s on 32 vCPUs (AMD EPYC).", "single point with LAK (210 atoms): 46 s on one H100."]}